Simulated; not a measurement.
{"formula": "KAs2Se4", "space_group": "P-1", "property": "electric field gradients and quadrupole couplings", "method": {"name": "r²SCAN+rVV10", "program": "dft", "known_error": "In our tests on 74 crystals, 83 quadrupole couplings of various elements lay typically 10% from the measured ones, and within 25% four times in five, though small ones can be far off."}, "notes": ["The gradients are for atoms at rest. Vzz is the tensor's principal value of largest size. A coupling is the size of eQVzz/h, for the isotope's tabulated quadrupole moment Q (Stone, IAEA, INDC(NDS)-0833, 2021). A site's number counts its element's sites in the structure's order.", "The remaining notes are on the crystal's structure and ground state.", "The gap in r²SCAN+rVV10 is typically 20 to 30% too narrow, by our tests."], "caution": "Some of these results are doubtful; see the notes after them.", "structure": {"cell": {"a": 6.508, "b": 6.538, "c": 9.172, "alpha": 85.43, "beta": 80.33, "gamma": 76.58}, "sites": [["K", "2i", 0.1743, 0.1922, 0.0692], ["As", "2i", 0.1854, 0.1473, 0.5511], ["As", "2i", 0.3996, 0.5886, 0.3278], ["Se", "2i", 0.0619, 0.6812, 0.2344], ["Se", "2i", 0.1462, 0.7973, 0.6138], ["Se", "2i", 0.4093, 0.5987, 0.9029], ["Se", "2i", 0.4811, 0.0892, 0.7278]], "relaxed_in": "r²SCAN+rVV10", "starting_structure": "a calculated one from the Open Quantum Materials Database"}, "values": {"sites": {"K": {"Vzz_1e21_V_per_m2": -1.45, "asymmetry": 0.65, "isotope": "39K", "quadrupole_coupling_size_MHz": 2.11, "highest_NQR_line_MHz": 1.13}, "As1": {"Vzz_1e21_V_per_m2": -15.2, "asymmetry": 0.18, "Vzz_axis": "at 23° to its shortest bond (to Se)", "isotope": "75As", "quadrupole_coupling_size_MHz": 115, "highest_NQR_line_MHz": 57.6}, "As2": {"Vzz_1e21_V_per_m2": -15.2, "asymmetry": 0.53, "Vzz_axis": "at 42° to its shortest bond (to Se)", "isotope": "75As", "quadrupole_coupling_size_MHz": 114, "highest_NQR_line_MHz": 59.6}, "Se1": {"Vzz_1e21_V_per_m2": -37.8, "asymmetry": 0.55}, "Se2": {"Vzz_1e21_V_per_m2": 32.8, "asymmetry": 0.72}, "Se3": {"Vzz_1e21_V_per_m2": -50.3, "asymmetry": 0.83}, "Se4": {"Vzz_1e21_V_per_m2": -30.9, "asymmetry": 0.99}}}, "ground_state": {"method": "r²SCAN+rVV10", "program": "dft", "energy_above_hull_meV_per_atom": 0, "magnetic_order": "none"}, "notes_on_the_results": {"notes": ["By Löwdin's projections, As1's p orbital along the axis of Vzz holds 1.03 electrons, and the two across it 0.87 each on average; As2's p orbital along the axis of Vzz holds 1.10 electrons, and the two across it 0.87 each on average. These counts move charge from anions to cations, so they compare only between sites with like neighbours, and to about 0.03 electron. In our tests such counts followed large changes of a gradient, but not always those of about 10%.", "Where the asymmetry is near 1, Vzz's sign and axis say little."]}, "run_times": {"this_property": ["r²SCAN+rVV10 single point with electric field gradients (14 atoms, 112 k-points): 23 s on 16 vCPUs (Intel Xeon).", "r²SCAN+rVV10 single point (14 atoms, 112 k-points): 44 s on 16 vCPUs (Intel Xeon).", "Together these used 18 vCPU-minutes."]}}